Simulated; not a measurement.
{"formula": "Sc2HfPd3", "space_group": "Cmmm", "property": "orbital make-up of the electronic states", "method": {"name": "r²SCAN, with Löwdin's projections of the states", "program": "our DFT code", "known_error": "In our tests on 61 crystals, our DFT code and VASP agreed within 0.05 eV on a centre and 1 point on a share nine times in ten, but another choice of orbitals often changes a share by 10 to 60% of itself, and typically moves a centre by 0.1 eV, or by 0.3 for an early metal's d and 0.7 for a metal's p."}, "notes": ["Our DFT code projects the states on free atoms' orbitals, made orthogonal by Löwdin's method, and our own script averages over energy, so counts and shares are approximate.", "A shell's centre is the mean energy of the middle 80% of its filled states, over all its element's atoms, and its marks are the means around their 10% and 90% points. Its count includes its share of the bonds, so a formally empty shell has one too.", "Energies are from the Fermi level, and states are counted down to −12 eV, or −17 for Sc 3d and Hf 5d. A shell may have gaps between its marks, so its centre is a mean and needn't be a level. Weight in a distant band can pull a mark far out, and the centre too.", "Densities of states are of both spins, and are converged to about 5%, except beside narrow peaks and in dips. Those at the Fermi level are averaged over about 0.1 eV, so beside a steep edge they take in its tail.", "The rest of the states lies in shells that aren't named, such as most elements' outer s, or in no orbital, as between the atoms. Most metals' empty p shells aren't projected on, so their neighbours' counts and shares take in part of that weight.", "The d shell of Sc is wide enough to take in part of the neighbours' states, so its weight in the filled states and at the Fermi level can be too high.", "These states are calculated without spin–orbit coupling, which would split Hf 5d."], "structure": {"cell": {"a": 4.652, "b": 14.303, "c": 3.274}, "sites": [["Sc", "4i", 0, 0.3299, 0], ["Hf", "2a", 0, 0, 0], ["Pd", "2c", 0.5, 0, 0.5], ["Pd", "4j", 0, 0.1547, 0.5]], "relaxed_in": "r²SCAN", "starting_structure": "a calculated one from the Alexandria database"}, "values": {"filled_shells": {"Sc 3d": {"electrons_per_atom": 1.7, "centre_eV": -2.32, "lower_mark_eV": -4.6, "upper_mark_eV": -0.2}, "Hf 5d": {"electrons_per_atom": 2.9, "centre_eV": -2.97, "lower_mark_eV": -5.0, "upper_mark_eV": -0.4}, "Pd 4d": {"electrons_per_atom": 9.2, "centre_eV": -3.84, "lower_mark_eV": -4.8, "upper_mark_eV": -2.6}}, "states_at_the_fermi_level_per_eV_per_atom": 0.73, "mean_states_per_eV_per_atom_in_ranges_from_the_fermi_level": {"−1.5 to 0 eV": 0.53, "−0.3 to 0 eV": 0.65, "0 to 0.3 eV": 0.74, "0 to 1.5 eV": 1.1}, "shares_at_the_fermi_level_percent": {"Sc 3d": 39, "Hf 5d": 21, "Pd 4d": 15, "the rest": 25}, "states_at_the_fermi_level_per_eV_per_atom_of_its_element": {"Sc 3d": 0.84, "Hf 5d": 0.91, "Pd 4d": 0.22}}, "ground_state": {"method": "r²SCAN", "program": "our DFT code", "energy_above_hull_meV_per_atom": 24, "magnetic_order": "none"}, "notes_on_the_results": {"notes": ["Within 1.5 eV of the Fermi level the density of states, per eV and atom and averaged over about 0.1 eV, is highest (1.79) at +0.95 eV. It stays above half of that from +0.48 to +1.13 eV. Within 1.5 eV of the Fermi level it is lowest (0.36) at −1.35 eV."]}, "run_times": {"this_property": ["Our DFT code, r²SCAN single point with density of states (6 atoms, 704 k-points, 4,500-point k-mesh for the density of states): 27 s on 16 vCPUs (AMD EPYC)."]}}